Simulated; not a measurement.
{"formula": "Sc0.125Bi0.875VO4", "space_group": "I4_1/amd", "property": "random alloy", "of": {"alloy": "Sc1-xBixVO4", "x": 0.875}, "method": {"name": "r²SCAN on a special quasirandom cell of 96 atoms, at 0 K and without the entropy of mixing; the gap is HSE06's without spin–orbit coupling, self-consistent on one k-point, plus what a dense mesh adds in the end members, and with degenerate band edges averaged", "program": "The DFT code, and icet 4.0 for the arrangement", "known_error": "In our tests on 25 oxides of early transition metals to which it gave 2 to 4 eV, HSE06 missed the measured gap, mostly an edge of absorption, by 0.4 eV on average, and was usually too wide."}, "notes": ["In our tests two codes' mixing energies differed by up to 1.3 meV per atom, which here would be 0.07 eV in the interaction parameter.", "The cell holds only 2 Sc atoms, so it is a rough stand-in for a random alloy, above all for the bowing.", "The distances are means over each shared site's 8 nearest atoms.", "Our list of phases has no other structure of this formula, so none was compared.", "Coordinates of k are in the reciprocal axes of the conventional cell."], "values": {"band_gap_eV": 3.85, "band_gap_with_spin_orbit_eV": 3.65, "gap_type": "direct", "valence_top_at": "near k = (0, 0, 0.67)", "conduction_bottom_at": "near k = (0, 0, 0.67)", "gaps_to_the_conduction_edge_at_other_points_eV": {"Γ": 4.11}, "bowing_at_this_x_eV": 1.1, "bowing_with_spin_orbit_eV": 1.22, "end_members_gaps_in_this_structure_eV": {"ScVO4": 4.16, "BiVO4": 3.75}, "mixing_energy_meV_per_atom": 8.7, "interaction_parameter_eV_per_shared_site": 0.476, "formation_energy_eV_per_atom": -2.235, "density_g_per_cm3": 6.0, "volume_Å3_per_atom": 13.99, "volume_above_vegards_law_percent": 0.1, "mean_nearest_neighbour_distances_Å": {"Sc–O": 2.29, "Bi–O": 2.44}}, "structure": {"origin_choice": 2, "cell": {"a": 7.242, "c": 6.401}, "sites": [[{"Sc": 0.125, "Bi": 0.875}, "4a", 0, 0.75, 0.125], ["V", "4b", 0, 0.25, 0.375], ["O", "16h", 0, 0.0677, 0.2047]], "relaxed_in": "r²SCAN", "starting_structure": "one between the relaxed ScVO4 and BiVO4, both begun in the structure of ScVO4, which is a measured one from the Crystallography Open Database"}, "ground_state": {"method": "r²SCAN", "program": "dft", "energy_above_hull_meV_per_atom": 9}, "notes_on_the_results": {"notes": ["The gap with spin–orbit coupling is HSE06's, less the 0.20 eV that the coupling takes from r²SCAN's gap in this cell.", "The bowing is of the gap near k = (0, 0, 0.67), which is 5.56 eV in ScVO4 and 3.75 in BiVO4.", "The structure is the supercell's average, in ScVO4's symmetry, and the atoms lie up to 0.17 Å from its sites. A learned potential took the relaxation's first steps, and DFT finished it.", "The formation energy is relative to rhombohedral Bi, hcp Sc (ferromagnetic in r²SCAN, unlike the real metal; the moments lower it by about 40 meV per atom), bcc V and O₂ molecules."]}, "run_times": {"this_property": ["r²SCAN single point, 7 runs (12 atoms): from 6 s (4×4×4 k-mesh, spin-polarised) to 9 s (256 k-points) on 4 vCPUs, summing to 49 s.", "r²SCAN relaxation, 4 runs (12 atoms): from 6 s (4×4×4 k-mesh, 2 steps) to 10 s (72 k-points, 7 steps) on 4 vCPUs, summing to 36 s.", "r²SCAN relaxation (96 atoms, 2×2×2 k-mesh, 5 steps): 87 s on 16 vCPUs (AMD EPYC).", "r²SCAN single point with band energies, 7 runs (12 atoms): from 5 s (2×2×2 k-mesh, bands at 2 k-points) to 10 s (4×4×4 k-mesh, bands at 61 k-points) on 4 vCPUs, summing to 52 s.", "r²SCAN single point with band energies (96 atoms, 1 k-point, bands at 2 k-points): 22 s on 16 vCPUs (AMD EPYC).", "The learned potential PET-OMat, first guess at the structure, which DFT may not use (12 atoms): 17 s on 4 vCPUs (AMD EPYC).", "The learned potential PET-MAD, relaxations of the shaken end members, with the choice of their supercell (96 atoms): 62 s on 4 vCPUs (AMD EPYC).", "HSE06 single point with band energies, 4 runs (12 atoms, bands at 2 k-points): from 11 s (32 k-points) to 41 s (4×4×4 k-mesh) on 16 vCPUs (AMD EPYC), summing to 1.8 min.", "icet and the learned potential PET-MAD, search for a special quasirandom structure, and its relaxation to start DFT from (96 atoms): 50 s on 4 vCPUs (Intel Xeon).", "r²SCAN+SOC single point with band energies, 2 runs (12 atoms, 2×2×2 k-mesh, bands at 2 k-points): 7 to 8 s each on 4 vCPUs (AMD EPYC).", "r²SCAN+SOC single point with band energies (96 atoms, 1 k-point, bands at 1 k-point): 68 s on 16 vCPUs (AMD EPYC).", "HSE06 single point with unfolded bands (96 atoms, 1 k-point, bands at 2 k-points): 16 min on 16 vCPUs (AMD EPYC).", "Together these used 5.9 vCPU-hours.", "Its runs, timed or not, include those on its pure end members."]}}